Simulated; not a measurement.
{"formula": "Na3Pb2NpSe6", "space_group": "C2/m", "property": "electric field gradients and quadrupole couplings", "method": {"name": "r²SCAN+rVV10", "program": "dft", "known_error": "In our tests on 74 crystals, none a known magnet or with a U, 83 quadrupole couplings lay typically 10% from the measured ones, but small ones can be far off, and in four salts with nearly degenerate d orbitals Fe's Mössbauer splittings were mostly 1.6 to 3 times too large."}, "notes": ["The gradients are for atoms at rest. Vzz is the tensor's principal value of largest size. A coupling is the size of eQVzz/h, for the isotope's tabulated quadrupole moment Q (Stone, IAEA, INDC(NDS)-0833, 2021). A site's number counts its element's sites in the structure's order.", "Spin–orbit coupling is left out, which can move the gradients at and beside Pb and Np. In our tests it moved some heavy elements' by next to nothing, and Bi's in Bi₂Se₃ by over half.", "We haven't compared a gradient at Pb with measurement, so the known error doesn't cover it.", "The gradients are those of the magnetic state, whose order, uneven filling of the orbitals or slight distortion can give a site a gradient or an asymmetry that the structure's symmetry forbids. Where it makes a site's atoms differ, the largest is given. An NQR line leaves out the hyperfine field of that order, which would split it.", "The remaining notes are on the crystal's structure and ground state.", "A partly filled 5f shell has several states in r²SCAN, and a calculation can end in one that is up to 0.1 eV per atom above the lowest, with another gap and another ranking of the magnetic orders.", "The ground state's moments on neptunium are the spins alone, without the orbital moments that spin–orbit coupling brings. The real moments on neptunium, and their order, may be quite different, or they may vanish.", "r²SCAN+rVV10 can give a metal moments that are too large, or that the real one lacks, and can choose the wrong order."], "caution": "Some of these results are doubtful; see the notes after them.", "values": {"sites": {"Na1": {"Vzz_1e21_V_per_m2": 0.54, "asymmetry": 0.63, "Vzz_axis": "towards a neighbouring Se", "isotope": "23Na", "quadrupole_coupling_size_MHz": 1.36, "highest_NQR_line_MHz": 0.725}, "Na2": {"Vzz_1e21_V_per_m2": -0.23, "asymmetry": 0.43, "Vzz_axis": "towards a neighbouring Se", "isotope": "23Na", "quadrupole_coupling_size_MHz": 0.582, "highest_NQR_line_MHz": 0.3}, "Pb": {"Vzz_1e21_V_per_m2": 0.96, "asymmetry": 0.25}, "Np": {"Vzz_1e21_V_per_m2": null}, "Se1": {"Vzz_1e21_V_per_m2": -10.0, "asymmetry": 0.07}, "Se2": {"Vzz_1e21_V_per_m2": -9.0, "asymmetry": 0.18}}}, "structure": {"cell": {"a": 7.336, "b": 12.675, "c": 7.264, "beta": 109.79}, "sites": [["Na", "2a", 0, 0, 0], ["Na", "4g", 0, 0.3254, 0], ["Pb", "4h", 0, 0.1653, 0.5], ["Np", "2d", 0, 0.5, 0.5], ["Se", "4i", 0.2679, 0, 0.7395], ["Se", "8j", 0.2368, 0.3428, 0.7401]], "relaxed_in": "r²SCAN+rVV10", "starting_structure": "a calculated one from the Alexandria database"}, "ground_state": {"method": "r²SCAN+rVV10", "program": "dft", "energy_above_hull_meV_per_atom": 15, "magnetic_order": "ferromagnetic", "kind_of_order_is_decided_in_this_method": false}, "notes_on_the_results": {"notes": ["In 10²¹ V/m², Vzz comes out as −2.26 (asymmetry 0.50) at Np. That isn't given as a value, since the f shell may be partly filled, and this calculation can't be relied on for which of its orbitals are filled.", "At Pb, Se1 and Se2, a coarser mesh of k-points may change the gradient by up to a quarter, or by 0.04 × 10²¹ V/m² where it is small.", "The remaining notes are on the crystal's structure and ground state.", "The magnetic order is undecided, since the states that were compared may fill their orbitals differently.", "The ground state's Fermi level lies about 0.4 eV below a gap of about 0.7 eV, with 1 hole between them for every 12 atoms. r²SCAN puts the filled 5f levels of neptunium too high and the empty ones too low, which can close a gap, and then makes its magnetic order unreliable."]}, "run_times": {"this_property": ["r²SCAN+rVV10 single point with electric field gradients (12 atoms, 600 k-points, spin-polarised): 9.8 min on 32 vCPUs (Intel Xeon).", "r²SCAN+rVV10 single point with electric field gradients (12 atoms, 288 k-points, spin-polarised): 6.3 min on 16 vCPUs (AMD EPYC).", "Together these used 6.9 vCPU-hours."]}}